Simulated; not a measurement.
{"material": "amorphous SiO₂/largely crystalline HfO₂ with an oxide layer of 50% Ag and 50% Y, at 10.9×10¹⁴ cations/cm²", "family": "thinner and thicker dipole layers between amorphous silica and largely crystalline hafnia", "design": {"dopant": "Ag", "codopant": "Y", "share": 50, "cations": 12}, "added_cations_1e14_per_cm2": {"Ag": 5.44, "Y": 5.44}, "method": "Learned potentials made this structure. NEP89 quenched the two films, and PET-MAD relaxed them, and then, with every mass set to 25 u, melted the middle of the stack at 5000 K, held it at 3200 K for 4.5 ps, cooled it to 1400 K in 9 ps and then to 100 K, and relaxed it. r²SCAN at 500 eV (PAW, Γ point, dipole correction) then relaxed it for up to 12 steps, towards 0.12 eV/Å. Atoms tagged 0 stayed where the potentials put them, and those tagged 2 moved as one body. The undoped stacks' and crystalline oxides' values were calculated beforehand in the DFT code, with the same PAW files. A threshold shift is the vacuum step of a blank, which is the same stack with a layer of HfO₂, less this stack's. The blank's layer has as many cations as this one. What HSE06 adds to the blank is taken from a blank with eight. No cell was tested for whether bonds still join the silica to the hafnia.", "check_against_measurements": "At this dose the method failed its check. With La, Al and Y, mean shifts from the blank were 0.37 V off, where predicting no shift gives 0.29, though the three came out in the measured order. From the stack with no layer, which wasn't the check's zero, they were 0.20 V off. The measured values were interpolated or scaled from other doses, and the other elements and quantities are unchecked at this one. No measured shift was compared for Ag. Measured with Y alone, in other stacks: −0.14 V for 0.1 nm of its oxide, and −0.22 V for 0.7 nm (Zheng et al., IEEE Transactions on Electron Devices, 2022).", "limits": "There is no silicon channel, gate metal or fixed charge, and the layer was put at the interface by hand. The potentials have no explicit long-range electrostatics. PET-MAD's energies favour large dipoles more than r²SCAN's do, so it probably exaggerates differences between layers. The slab's free faces can set its gap. The melt's height is fixed by an assumed volume for each oxide, which the added thickness mostly repeats.", "note": "This is one small glass. Its step scatters from glass to glass by 0.6 to 1.2 V, depending on the layer, so only the mean of many is a prediction. A state's shares are as the DFT code divides it among the atoms, and another division would give other shares.", "zero_of_the_shifts": "The blank only adds HfO₂ to HfO₂, which should shift nothing, yet its vacuum step lies 0.41 ± 0.05 V from that of the stack with no layer, for an unknown cause. So the zero of these shifts is unsure by about that much, and those from the blank were mostly more negative than the measured ones.", "threshold_shift_of_all_cells_V": {"mean": -1.019, "standard_error": 0.088, "cells": 117, "mean_from_the_stack_with_no_layer": -0.579}, "r2SCAN": {"vacuum_step_hafnia_less_silica_eV": -2.016, "slab_gap_eV": 2.376, "highest_filled_state_shares": {"Si": 0.02, "O": 0.48, "Hf": 0.0, "Ag": 0.48, "Y": 0.01}, "lowest_empty_state_shares": {"Si": 0.02, "O": 0.43, "Hf": 0.03, "Ag": 0.37, "Y": 0.15}, "threshold_shift_V": 0.173, "largest_force_left_eV_per_angstrom": 0.09, "dopants": {"Ag": {"effective_coordination_number": 3.05, "oxygen_bond_angstrom": 2.322, "share_of_its_oxygens_on_Si": 0.65, "share_of_its_oxygens_on_Hf": 0.24}, "Y": {"effective_coordination_number": 4.51, "oxygen_bond_angstrom": 2.223, "share_of_its_oxygens_on_Si": 0.6, "share_of_its_oxygens_on_Hf": 0.36}}, "Si_O_Si_bridges": 40, "oxygens_on_one_Si": 16, "O_O_bonds": 0}, "structure_from_the_learned_potentials": {"cell_angstrom": [10.5, 10.5, 30.0], "elements": "Si O O O O Si O Si O O O O O O O O Si O O O O Si Si O Si Si Si Si O O O O O O O O O Si O O O Si Si O O O Si O Si Si Si Si O O Si O O O O O O O Si Si O O Si Si O Si O O Hf O O O Hf O O Hf O Hf Hf Hf O O O Hf Hf Hf O O O O O O O O O O O Hf O Hf Hf O O O Hf Hf O Hf O Hf O O O O O Hf Hf O O O O O Hf O O O O Hf Hf O Hf O O O O O O O Hf Hf O O O Ag Y Ag Y O Y O Ag O Y O O O Ag Ag O O Ag Y Y O", "tags": "111110011001101000000000011101110111111111001001100110110110101100000001212111111121211212121212122122221121111111212222212221112212211122221222111111111111111111111111", "positions_angstrom": [[0.107, 9.256, 10.557], [6.351, 4.166, 11.428], [8.947, 1.906, 13.545], [0.749, 7.901, 9.97], [4.133, 10.208, 10.362], [8.188, 0.898, 6.682], [1.486, 5.811, 5.033], [3.194, 3.532, 13.906], [0.596, 6.144, 11.85], [5.612, 6.841, 7.029], [10.018, 4.666, 8.292], [8.266, 3.318, 9.811], [10.303, 4.096, 15.603], [2.063, 1.444, 7.653], [9.055, 9.156, 10.063], [3.98, 1.221, 5.704], [5.26, 0.381, 6.275], [0.76, 6.857, 7.348], [5.217, 0.581, 7.875], [10.128, 4.132, 5.786], [8.543, 2.496, 7.008], [6.962, 6.324, 7.828], [1.515, 7.2, 5.942], [6.756, 0.891, 5.87], [4.861, 9.972, 8.984], [1.579, 6.752, 10.715], [9.555, 2.356, 10.252], [8.154, 0.894, 12.548], [9.312, 0.175, 5.707], [3.183, 1.981, 13.453], [8.55, 5.621, 11.062], [1.052, 2.86, 17.881], [3.102, 7.544, 6.156], [8.42, 9.887, 13.154], [4.085, 4.376, 12.796], [0.246, 9.309, 12.181], [6.328, 9.313, 9.613], [0.494, 4.882, 14.359], [1.128, 10.418, 10.006], [10.284, 1.736, 8.902], [6.677, 5.489, 9.203], [5.66, 4.926, 12.711], [1.259, 4.335, 5.746], [4.125, 8.691, 8.29], [1.742, 5.6, 9.564], [7.865, 5.227, 6.962], [2.407, 1.551, 6.022], [9.048, 7.428, 12.903], [9.525, 6.039, 12.255], [0.943, 5.465, 8.169], [9.067, 4.085, 7.041], [7.848, 9.153, 8.99], [6.568, 1.05, 12.452], [0.387, 9.993, 7.572], [9.656, 8.873, 13.372], [1.623, 3.971, 13.658], [1.448, 0.438, 5.326], [8.883, 1.102, 11.079], [5.668, 6.514, 12.401], [7.754, 7.709, 8.261], [0.146, 3.097, 11.134], [8.077, 10.421, 8.027], [7.47, 4.621, 10.361], [5.627, 1.022, 16.561], [0.643, 8.482, 5.389], [5.111, 9.277, 5.95], [0.287, 9.986, 5.949], [4.492, 8.036, 6.834], [2.027, 2.975, 5.289], [0.948, 0.635, 8.573], [1.867, 4.512, 7.249], [2.972, 7.197, 11.314], [8.38, 9.787, 23.429], [1.167, 6.284, 14.763], [4.499, 9.78, 24.915], [8.52, 2.856, 21.351], [9.433, 1.038, 20.763], [5.791, 2.633, 20.42], [8.765, 4.563, 19.24], [2.296, 6.288, 19.208], [6.475, 1.508, 15.259], [4.931, 8.086, 20.829], [0.545, 1.026, 24.526], [2.122, 9.622, 19.494], [7.265, 1.038, 23.146], [5.666, 6.685, 16.451], [2.04, 9.279, 17.552], [5.796, 1.033, 24.539], [7.392, 6.311, 19.633], [3.137, 6.271, 23.435], [3.375, 2.904, 21.312], [1.69, 9.773, 24.953], [6.124, 4.801, 18.96], [4.499, 6.275, 24.916], [3.277, 9.752, 21.33], [1.691, 6.271, 24.953], [1.065, 4.772, 19.963], [6.944, 6.287, 24.967], [1.694, 2.772, 24.952], [3.453, 6.172, 21.092], [4.549, 4.531, 22.951], [0.547, 8.024, 24.53], [4.545, 1.028, 22.954], [0.546, 4.524, 24.529], [2.104, 2.892, 19.62], [4.182, 0.566, 15.94], [4.502, 2.783, 24.908], [8.884, 6.268, 21.251], [10.158, 4.248, 17.567], [9.809, 8.226, 20.741], [8.35, 1.37, 19.139], [4.619, 0.988, 20.86], [3.573, 8.134, 19.347], [9.873, 4.331, 20.929], [9.792, 1.038, 22.942], [3.492, 4.406, 19.086], [9.796, 8.032, 22.946], [4.549, 8.023, 22.957], [9.749, 9.787, 24.9], [5.796, 4.533, 24.541], [8.382, 6.287, 23.435], [0.268, 10.127, 20.099], [7.267, 8.035, 23.149], [6.945, 2.784, 24.961], [6.942, 9.785, 24.958], [6.056, 7.705, 19.107], [4.805, 4.536, 20.753], [5.756, 9.923, 20.671], [2.018, 1.023, 23.138], [9.75, 6.282, 24.908], [6.075, 6.218, 21.169], [8.38, 2.788, 23.43], [3.135, 9.774, 23.436], [3.066, 1.034, 19.421], [7.176, 2.94, 18.755], [8.586, 9.762, 21.359], [9.794, 4.535, 22.945], [2.023, 8.022, 23.145], [7.267, 4.54, 23.15], [2.019, 4.523, 23.14], [1.136, 7.743, 20.066], [9.753, 2.783, 24.902], [5.798, 8.031, 24.544], [3.135, 2.775, 23.431], [3.094, 6.535, 17.374], [0.452, 2.458, 20.688], [5.651, 2.324, 17.594], [5.388, 7.483, 14.528], [4.614, 4.909, 16.987], [2.416, 1.627, 16.608], [4.898, 0.68, 13.713], [4.377, 9.081, 13.354], [4.812, 8.304, 11.413], [10.351, 8.823, 14.814], [2.626, 7.6, 13.676], [6.419, 4.501, 14.069], [0.967, 7.742, 16.368], [6.1, 10.155, 17.297], [8.776, 7.758, 19.146], [0.473, 6.057, 17.734], [2.272, 3.602, 11.036], [7.891, 9.679, 18.467], [3.633, 3.831, 15.419], [9.598, 4.944, 13.465], [0.773, 1.644, 12.881], [7.96, 3.235, 14.847], [4.728, 8.364, 17.389], [8.243, 3.47, 17.071]]}, "structure_after_r2SCAN": {"cell_angstrom": [10.5, 10.5, 30.0], "elements": "Si O O O O Si O Si O O O O O O O O Si O O O O Si Si O Si Si Si Si O O O O O O O O O Si O O O Si Si O O O Si O Si Si Si Si O O Si O O O O O O O Si Si O O Si Si O Si O O Hf O O O Hf O O Hf O Hf Hf Hf O O O Hf Hf Hf O O O O O O O O O O O Hf O Hf Hf O O O Hf Hf O Hf O Hf O O O O O Hf Hf O O O O O Hf O O O O Hf Hf O Hf O O O O O O O Hf Hf O O O Ag Y Ag Y O Y O Ag O Y O O O Ag Ag O O Ag Y Y O", "tags": "111110011001101000000000011101110111111111001001100110110110101100000001212111111121211212121212122122221121111111212222212221112212211122221222111111111111111111111111", "positions_angstrom": [[0.094, 9.279, 10.554], [6.266, 4.289, 11.449], [8.942, 1.941, 13.643], [0.726, 7.918, 9.976], [4.128, 10.24, 10.354], [8.188, 0.898, 6.682], [1.486, 5.811, 5.033], [3.102, 3.727, 13.87], [0.54, 6.18, 11.854], [5.612, 6.841, 7.029], [10.018, 4.666, 8.292], [8.212, 3.353, 9.831], [10.164, 4.248, 15.667], [2.063, 1.444, 7.653], [9.041, 9.193, 10.067], [3.98, 1.221, 5.704], [5.26, 0.381, 6.275], [0.76, 6.857, 7.348], [5.217, 0.581, 7.875], [10.128, 4.132, 5.786], [8.543, 2.496, 7.008], [6.962, 6.324, 7.828], [1.515, 7.2, 5.942], [6.756, 0.891, 5.87], [4.861, 9.972, 8.984], [1.543, 6.759, 10.724], [9.521, 2.401, 10.257], [8.119, 0.999, 12.593], [9.312, 0.175, 5.707], [3.161, 2.211, 13.302], [8.494, 5.674, 11.047], [0.74, 3.083, 17.971], [3.102, 7.544, 6.156], [8.313, 9.949, 13.1], [3.988, 4.64, 12.83], [0.195, 9.362, 12.179], [6.322, 9.318, 9.614], [0.362, 4.993, 14.396], [1.136, 10.419, 10.005], [10.271, 1.733, 8.934], [6.639, 5.5, 9.192], [5.6, 5.064, 12.742], [1.259, 4.335, 5.746], [4.125, 8.691, 8.29], [1.723, 5.606, 9.578], [7.865, 5.227, 6.962], [2.407, 1.551, 6.022], [8.985, 7.498, 12.861], [9.464, 6.096, 12.241], [0.943, 5.465, 8.169], [9.067, 4.085, 7.041], [7.839, 9.156, 8.989], [6.549, 1.3, 12.59], [0.387, 9.993, 7.572], [9.561, 8.95, 13.326], [1.504, 4.092, 13.699], [1.448, 0.438, 5.326], [8.835, 1.183, 11.124], [5.677, 6.655, 12.491], [7.754, 7.709, 8.261], [0.094, 3.177, 11.13], [8.077, 10.421, 8.027], [7.412, 4.659, 10.373], [5.262, 1.275, 16.615], [0.643, 8.482, 5.389], [5.111, 9.277, 5.95], [0.287, 9.986, 5.949], [4.492, 8.036, 6.834], [2.027, 2.975, 5.289], [0.948, 0.635, 8.573], [1.867, 4.512, 7.249], [2.922, 7.226, 11.353], [8.033, 10.005, 23.5], [1.025, 6.406, 14.796], [4.152, 9.998, 24.986], [8.17, 3.075, 21.422], [9.091, 1.252, 20.821], [5.432, 2.826, 20.452], [8.437, 4.781, 19.289], [1.948, 6.5, 19.275], [6.315, 1.547, 15.398], [4.569, 8.284, 20.911], [0.198, 1.243, 24.597], [1.773, 9.828, 19.543], [6.918, 1.256, 23.217], [5.402, 6.824, 16.555], [1.739, 9.439, 17.622], [5.45, 1.251, 24.61], [7.049, 6.522, 19.723], [2.79, 6.489, 23.506], [3.034, 3.114, 21.395], [1.343, 9.991, 25.024], [5.797, 5.007, 19.051], [4.152, 6.492, 24.988], [2.92, 9.963, 21.398], [1.345, 6.488, 25.025], [0.732, 4.994, 20.067], [6.598, 6.504, 25.038], [1.348, 2.989, 25.024], [3.109, 6.384, 21.174], [4.202, 4.748, 23.022], [0.201, 8.241, 24.601], [4.199, 1.246, 23.025], [0.2, 4.741, 24.6], [1.762, 3.108, 19.715], [3.866, 0.965, 15.841], [4.156, 3.0, 24.979], [8.532, 6.483, 21.323], [9.862, 4.46, 17.596], [9.463, 8.455, 20.796], [8.008, 1.602, 19.206], [4.264, 1.193, 20.921], [3.219, 8.327, 19.43], [9.522, 4.544, 20.993], [9.445, 1.255, 23.013], [3.154, 4.616, 19.169], [9.45, 8.25, 23.017], [4.203, 8.24, 23.028], [9.403, 10.004, 24.971], [5.449, 4.751, 24.612], [8.036, 6.504, 23.506], [-0.093, 10.34, 20.129], [6.921, 8.252, 23.22], [6.598, 3.002, 25.032], [6.595, 10.002, 25.03], [5.7, 7.906, 19.208], [4.468, 4.737, 20.822], [5.404, 10.128, 20.779], [1.672, 1.241, 23.209], [9.404, 6.499, 24.979], [5.734, 6.419, 21.262], [8.034, 3.005, 23.502], [2.788, 9.992, 23.507], [2.704, 1.25, 19.498], [6.866, 3.179, 18.78], [8.245, 9.988, 21.435], [9.447, 4.753, 23.016], [1.676, 8.239, 23.216], [6.92, 4.758, 23.222], [1.672, 4.74, 23.211], [0.79, 7.958, 20.15], [9.406, 3.001, 24.973], [5.451, 8.248, 24.615], [2.788, 2.992, 23.502], [2.793, 6.718, 17.444], [0.1, 2.679, 20.767], [5.34, 2.639, 17.577], [5.194, 7.649, 14.636], [4.316, 5.057, 17.053], [2.115, 1.995, 16.566], [4.791, 0.833, 13.705], [4.317, 9.218, 13.362], [4.745, 8.36, 11.449], [10.204, 8.939, 14.791], [2.525, 7.664, 13.688], [6.322, 4.55, 14.089], [0.757, 7.894, 16.369], [5.515, 10.438, 17.51], [8.407, 7.992, 19.227], [0.172, 6.273, 17.794], [2.243, 3.479, 11.01], [7.4, 9.912, 18.564], [3.487, 3.994, 15.409], [9.498, 5.028, 13.472], [0.68, 1.791, 13.005], [7.77, 3.225, 14.882], [4.393, 8.489, 17.477], [7.987, 3.654, 17.103]]}, "run_times": ["melt and quench of 2 cells with the learned potential PET-MAD, 64 runs (168 atoms): 2,908 to 5,626 s each on 4 vCPUs (AMD EPYC, Intel Xeon).", "r²SCAN relaxation, 120 runs (168 atoms): 112 to 866 s each on 16 vCPUs (AMD EPYC, Intel Xeon).", "HSE06 single point, 4 runs (168 atoms): 666 to 1,757 s each on 16 vCPUs (AMD EPYC, Intel Xeon)."]}